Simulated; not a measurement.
{"formula": "V2RuGa", "space_group": "F-43m", "property": "magnetic ground state among collinear orders", "method": {"name": "r²SCAN", "program": "dft", "known_error": "On metals of V to Ni other than oxides and halides in our tests, it told rightly whether a magnet has a net moment or is an antiferromagnet in 82 of 96, made strong magnets' net moments 14% too large on average, and gave moments to 13 of 22 that have no magnetic order. Its competing phases and elements may have used any of our builds. Put on one zero, their energies agreed within 0.13 meV per atom in nine of ten, but about one magnetic run in fifty ended in another state."}, "notes": ["The moments are spins alone, and a site's is that within a sphere whose radius is about 0.4 of its atom's shortest bond.", "A label such as V1 counts that element's sites, in the structure's order.", "Moments that are too large can reverse the polarisation's sign, as they do in iron.", "In our tests r²SCAN made most magnetic metals' net moments too large, a few by over half. A weak moment can be several times too large, and even a large one may not be real.", "r²SCAN's large moments on V made several metals' volumes over 5% too large in our tests."], "caution": "Some of these results are doubtful; see the notes after them.", "values": {"magnetic_order": "ferromagnetic", "kind_of_order_is_decided_in_this_method": true, "net_moment_μB_per_formula_unit": 2.75, "magnetisation_T": 0.58, "site_moments_μB": {"V1": 2.07, "V2": -0.11, "Ru": 0.37}, "spin_polarisation_at_fermi_level_percent": -27, "list_of_orders": [{"order": "parallel spins", "energy_meV_per_magnetic_atom": 0}, {"order": "spins opposed in 1/4 of the V1–V1 pairs at 4.26 Å and half at 6.03 Å", "energy_meV_per_magnetic_atom": 36}, {"order": "spins opposed in half of the V1–V1 pairs at 4.26 Å and all at 6.03 Å", "energy_meV_per_magnetic_atom": 38}, {"order": "spins opposed in 2/3 of the V1–V1 pairs at 4.26 Å and 1/3 at 6.03 Å", "energy_meV_per_magnetic_atom": 87}]}, "structure": {"cell": {"a": 6.029}, "sites": [["V", "4a", 0, 0, 0], ["V", "4c", 0.25, 0.25, 0.25], ["Ru", "4b", 0.5, 0.5, 0.5], ["Ga", "4d", 0.75, 0.75, 0.75]], "relaxed_in": "r²SCAN", "starting_structure": "a calculated one from the Open Quantum Materials Database"}, "ground_state": {"method": "r²SCAN", "program": "dft", "energy_above_hull_meV_per_atom": 13}, "notes_on_the_results": {"notes": ["By their coarse meshes of k-points, the list's energies can be several meV off.", "The polarisation is averaged over about 0.1 eV, and is negative since it favours the minority spin.", "This is the lowest state found from 12 collinear starts. The list's distances and energies, per magnetic atom, are from rougher runs with fewer k-points, on the structure relaxed from parallel spins. With the two compared states relaxed and with the full k-points, the best other state of short period (spins opposed in half of the pairs at 4.26 Å and all at 6.03 Å) lies 34 meV per magnetic atom higher. An order that turns over less often, as with two layers up and two down, or unevenly, as with one spin in four, lies closer to parallel spins, at +32 meV per magnetic atom with the full k-points, but isn't counted as the best other state. The list leaves out further states, from +94 up. The atoms that count as magnetic here are half of the V.", "It isn't a half-metal: the minority spin has a gap of 0.72 eV, but the Fermi level lies 0.27 eV above it."]}}